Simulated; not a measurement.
{"formula": "La12Ni5Sn", "space_group": "Immm", "property": "plasma frequency and Fermi velocity", "method": {"name": "r²SCAN", "program": "The DFT code and BoltzTraP2 26.3.1", "known_error": "In our tests on 28 metals, its plasma frequencies missed the measured ones by 13% in the median and were mostly too high, most of all in the magnets Fe and FeSn, at 1.7 and 2.6 times the measured."}, "notes": ["BoltzTraP2 interpolated the bands from 3736 irreducible k-points. The sums over the Fermi surface are at 300 K, without spin–orbit coupling. The plasma frequency is Drude's, unscreened. All electrons are taken to have one mean free path λ, which isn't calculated. Correlations that make electrons heavier are left out."], "structure": {"cell": {"a": 9.737, "b": 10.085, "c": 10.626}, "sites": [["La", "8l", 0, 0.1847, 0.1957], ["La", "8m", 0.3135, 0, 0.3272], ["La", "8n", 0.3102, 0.1793, 0], ["Ni", "2a", 0, 0, 0], ["Ni", "4g", 0, 0.3667, 0], ["Ni", "4j", 0.5, 0, 0.1253], ["Sn", "2c", 0.5, 0.5, 0]], "relaxed_in": "r²SCAN", "starting_structure": "a calculated one from the Alexandria database"}, "values": {"plasma_frequency_eV": 2.08, "rms_fermi_velocity_1e5_m_per_s": 2.3, "resistivity_times_mean_free_path_1e-16_ohm_m2": 28.0, "lowest_plasma_frequency_eV": 1.99, "highest_plasma_frequency_eV": 2.17, "resistivity_times_mean_free_path_along_best_axis_1e-16_ohm_m2": 25.1, "resistivity_times_mean_free_path_along_worst_axis_1e-16_ohm_m2": 31.0}, "ground_state": {"method": "r²SCAN", "program": "dft", "energy_above_hull_meV_per_atom": 0, "magnetic_order": "none"}, "notes_on_the_results": {"notes": ["The plasma frequency is 2.17 eV along c, 2.07 along a and 1.99 along b, with a root mean square of 2.08. On their own k-mesh, these sums have 0.91 states per eV and atom at the Fermi level.", "The resistivity times λ is 25.1 × 10⁻¹⁶ Ω m² along c, 28.5 along a and 31.0 along b, with a harmonic mean of 28.0."]}, "run_times": {"this_property": ["r²SCAN single point with band energies, 16 runs (18 atoms, 96 k-points): from 26 s (bands at 38 k-points) to 2.7 min (bands at 747 k-points) on 16 vCPUs, summing to 26 min.", "BoltzTraP2, band interpolation and Boltzmann transport, 5 runs (18 atoms, 11 bands): from 3 s (38 irreducible k-points) to 14 s (1,245 irreducible k-points) on 4 vCPUs (AMD EPYC), summing to 28 s.", "BoltzTraP2, band interpolation and Boltzmann transport (18 atoms, 11 bands, 3,736 irreducible k-points): 48 s on 32 vCPUs (Intel Xeon).", "Together these used 7.4 vCPU-hours."]}}